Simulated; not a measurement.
{"formula": "NaAuF4", "space_group": "I4/mcm", "property": "effective masses", "method": {"name": "r²SCAN without spin–orbit coupling or phonons, as the bare bands' conductivity masses, averaged over each edge's carriers at 300 K", "program": "The DFT code and BoltzTraP2 26.3.1", "known_error": "We have no test on the edges of a gap that may lie between d levels, whose masses depend strongly on the functional."}, "notes": ["A carrier's mass is the harmonic mean over directions.", "The distance to the next band is the least at one k-point, among the states within 0.1 eV of the edge.", "Spin–orbit coupling on its heavy atoms can change the masses markedly.", "Coordinates of k are in the reciprocal axes of the conventional cell.", "The remaining notes are on the crystal's structure and ground state.", "In our tests on compounds of Rh, Ir, Pd, Pt or Au with oxygen or a halogen, the gap in r²SCAN was typically 30 to 50% narrower than HSE06's, which may itself be too wide."], "caution": "Some of these results are doubtful; see the notes after them.", "values": {"electron_mass_mₑ": 2.8, "electron_masses_by_direction_mₑ": {"in the ab plane": 5.6, "along c": 1.4}, "electron_density_of_states_mass_mₑ": 8.5, "effective_density_of_conduction_states_at_300_K_per_cm3": 6.3e+20, "conduction_bottom_at": "zone-boundary point k = (0.5, 0.5, 0)", "distance_to_the_next_conduction_band_eV": 0.0, "hole_mass_mₑ": 2.9, "hole_masses_by_direction_mₑ": {"in the ab plane": 2.9, "along c": 2.9}, "hole_density_of_states_mass_mₑ": 4.8, "effective_density_of_valence_states_at_300_K_per_cm3": 2.6e+20, "valence_top_at": "zone-boundary point k = (0.5, 0.5, 0)", "distance_to_the_next_valence_band_eV": 0.04}, "structure": {"cell": {"a": 5.614, "c": 10.438}, "sites": [["Na", "4a", 0, 0, 0.25], ["Au", "4d", 0, 0.5, 0], ["F", "16l", 0.1736, 0.6736, 0.1305]], "relaxed_in": "r²SCAN", "starting_structure": "a measured one from the Crystallography Open Database"}, "ground_state": {"method": "r²SCAN", "program": "dft", "energy_above_hull_meV_per_atom": 0, "magnetic_order": "none"}, "notes_on_the_results": {"notes": ["With spin–orbit coupling the conduction bottom is at Γ, so the electrons' masses may differ from these.", "The remaining notes are on the crystal's structure and ground state.", "Learned potentials relaxed some other structures of this formula and put them higher, and DFT didn't calculate them, so one may still be lower."]}, "run_times": {"this_property": ["r²SCAN single point with band energies (12 atoms, 75 k-points, bands at 46 k-points): 12 s on 4 vCPUs (AMD EPYC).", "r²SCAN single point with band energies, 4 runs (12 atoms, 75 k-points): from 8 s (bands at 127 k-points) to 12 s (bands at 320 k-points) on 16 vCPUs (AMD EPYC), summing to 40 s.", "BoltzTraP2, band interpolation and Boltzmann transport (12 atoms, 4 bands, 402 irreducible k-points): 6 s on 4 vCPUs (Intel Xeon).", "Together these used 12 vCPU-minutes."]}}